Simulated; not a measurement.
{"formula": "CaSi3", "space_group": "I4/mmm", "property": "Seebeck coefficient against doping and temperature", "of": {"carriers": "holes"}, "method": {"name": "Boltzmann equation at a constant relaxation time, on HSE06's bands with spin–orbit coupling, as our own script fitted them to its levels and r²SCAN's", "program": "The DFT code and BoltzTraP2 26.3.1", "known_error": "In our tests on five undoped semimetals at 300 K, it had the wrong sign in two, and missed the measured coefficients by 8 to 79 μV/K, while it gave another, Fe₂VAl, a false gap of about 1 eV. In later tests with the DFT code on ScAs and WSi₂, whose bands overlap by over 1 eV, it had the right signs, and missed their small coefficients by up to 7 μV/K. Our only test on a doped crystal whose bands overlap by over 0.1 eV in r²SCAN was Cu₃SbSe₄, which is really a semiconductor, and there it missed measured coefficients by up to 370 μV/K."}, "notes": ["Each mass is that of one parabolic band with as many holes and the same conductivity or Seebeck coefficient. Those are of the holes alone, and count the undoped crystal's own among them.", "The values without an axis are for grains of all orientations side by side.", "While one sign of carrier conducts, the coefficient depends on how the relaxation time changes with energy, and not on its length. The second set of values has scattering in proportion to the density of states, which in doped crystals missed measurements by more, nearly always falling short, and sometimes had the wrong sign. Among undoped semimetals it had the measured sign in CoSi, NbP, NbAs, TaAs and ScAs, but on r²SCAN's bands not in Fe₂VAl.", "Doping only moves the Fermi level in the static crystal's bands, which is crude at 10²¹ per cm³. Phonon drag and polarons are left out, and whether the crystal can be so doped or so heated isn't calculated."], "caution": "Some of these results are doubtful; see the notes after them.", "structure": {"cell": {"a": 7.215, "c": 11.397}, "sites": [["Ca", "4d", 0, 0.5, 0.25], ["Ca", "4e", 0, 0, 0.177], ["Si", "8i", 0.3353, 0, 0], ["Si", "16m", 0.188, 0.188, 0.3959]], "relaxed_in": "r²SCAN", "starting_structure": "a calculated one from the Materials Project"}, "values": {"seebeck_coefficient_microvolt_per_K": null}, "ground_state": {"method": "r²SCAN", "program": "dft", "energy_above_hull_meV_per_atom": 163, "magnetic_order": "none"}, "notes_on_the_results": {"notes": ["The fit to HSE06's levels misses by more than our check allows. The interpolation misses further points by about 14 meV and puts a band edge 42 meV beyond every calculated level, which is more than our check allows. So the figures are only a guide, and aren't counted as this crystal's values.", "The bands are r²SCAN's, corrected by a fit to HSE06's own levels at 74 k-points. Near the edges the fit misses a point that is left out of it by about 46 meV, on average.", "The bands have an overlap of 1.78 eV, against an overlap of 1.51 eV in r²SCAN with spin–orbit coupling. A narrow gap or an overlap can change much with the method, and these results with it.", "Within 0.3 eV of their top, the valence bands have maxima at Γ (one valley).", "BoltzTraP2 interpolated the bands from 615 k-points that symmetry leaves distinct, and misses further points in and around the overlap by about 14 meV.", "If the real crystal has a gap, even HSE06 may leave it too narrow or closed, since the structure was relaxed without one, which can move the bonds that set it.", "The undoped crystal's own electrons and holes change the coefficient by 10 μV/K or more up to 10²¹ per cm³ at 300 K, up to 10²¹ at 600 K and up to 10²¹ at 900 K, and the second set's often at heavier doping and lower temperature too. Those values hang on the overlap, and on giving electrons and holes the same relaxation time.", "The undoped values hang on the overlap, and the coefficient above all on the assumption that electrons and holes have the same relaxation time. At 900 K the two sets disagree even in its sign, so the bands alone don't settle it.", "The highest power factor is sought among the dopings of 10¹⁷ to 10²¹ per cm³ that give the coefficient the carriers' own sign, and leave the Fermi level within 0.5 eV of the overlap. At 300, 600 and 900 K its coefficient is under 100 μV/K in size, so the carriers' own conduction of heat would leave a poor thermoelectric."]}, "run_times": {"this_property": ["r²SCAN+SOC single point with band energies, 9 runs (16 atoms, 200 k-points): from 14 s (bands at 5 k-points) to 64 s (bands at 127 k-points) on 16 vCPUs (AMD EPYC), summing to 6.0 min.", "Gaussian-process model of a hybrid's correction to the bands, 5 runs: 1 to 3 s each on 4 vCPUs (AMD EPYC), summing to 10 s.", "HSE06+SOC single point with band energies, 4 runs (16 atoms, 16 k-points, light settings): from 81 s (bands at 16 k-points) to 1.7 min (bands at 21 k-points) on 16 vCPUs (AMD EPYC), summing to 6.0 min.", "BoltzTraP2, band interpolation and Boltzmann transport (16 atoms, 19 bands, 615 irreducible k-points): 9 s on 4 vCPUs (AMD EPYC).", "BoltzTraP2, band interpolation and search for valleys (16 atoms, 19 bands, 615 irreducible k-points): 7 s on 4 vCPUs (AMD EPYC).", "Together these used 3.2 vCPU-hours."]}}